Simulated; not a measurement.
{"formula": "YSn2Bi", "space_group": "P4/mmm", "property": "relaxed structure and formation energy", "method": {"name": "r²SCAN+rVV10", "program": "dft"}, "notes": ["The values with spin–orbit coupling rest on a further run, with no atom moved. All the others leave it out.", "The hull is built from a list of measured and predicted phases of these elements, in the same method. Most of those were relaxed by a learned potential and then loosely by DFT, which in a few left the potential's cell as it was.", "In our tests the cohesive energies of 22 transition metals missed by 0.4 eV per atom on average, and a compound carries its elements' errors in proportion.", "Without spin–orbit coupling, which lowers free atoms of Tl, Pb, Bi and Po, the cohesive energy is too high.", "The states at the Fermi level are averaged over about 0.1 eV.", "The formation energy is relative to hcp Y (ferromagnetic in r²SCAN+rVV10, unlike the real metal; the moments lower that metal by about 40 meV per Y atom), grey Sn and rhombohedral Bi.", "Our list of phases has no other structure of this formula, so none was compared."], "values": {"formation_energy_eV_per_atom": -0.406, "energy_above_hull_meV_per_atom": 164, "cohesive_energy_eV_per_atom": 3.86, "band_gap_eV": 0.0, "states_at_fermi_level_per_eV_per_atom": 0.42, "unenhanced_sommerfeld_coefficient_mJ_per_K2_per_mol_of_atoms": 0.99, "density_g_per_cm3": 8.21, "volume_Å3_per_atom": 27.07, "magnetic_order": "none", "formation_energy_with_spin_orbit_eV_per_atom": -0.4, "band_gap_with_spin_orbit_eV": 0.0, "states_at_fermi_level_with_spin_orbit_per_eV_per_atom": 0.41, "dimensions_of_bonding": 3, "is_polar": false, "nearest_neighbours_Å": {"Sn–Sn": 3.24, "Y–Bi": 3.24}, "neighbours": {"Y": "4 Bi at 3.24 Å and 8 Sn at 3.45 Å [cuboctahedron]", "Sn": "4 Sn at 3.24 Å, 4 Y at 3.45 Å and 4 Bi at 3.45 Å", "Bi": "4 Y at 3.24 Å and 8 Sn at 3.45 Å [cuboctahedron]"}, "lowest_mixture_of_other_formulas": [{"formula": "YBi", "space_group": "Fm-3m", "share_of_atoms": 0.5, "formation_energy_eV_per_atom": -1.141, "structure_is_from": "the Materials Project"}, {"formula": "Sn", "share_of_atoms": 0.5}], "energy_above_that_mixture_meV_per_atom": 164}, "structure": {"cell": {"a": 4.586, "c": 5.147}, "sites": [["Y", "1a", 0, 0, 0], ["Sn", "2e", 0, 0.5, 0.5], ["Bi", "1c", 0.5, 0.5, 0]], "relaxed_in": "r²SCAN+rVV10", "before_relaxation": {"source": "a calculated one from the Alexandria database", "space_group": "P4/mmm", "cell": {"a": 4.754, "c": 4.936}, "sites": [["Y", "1a", 0, 0, 0], ["Sn", "2e", 0, 0.5, 0.5], ["Bi", "1c", 0.5, 0.5, 0]]}}, "notes_on_the_results": {"notes": ["DFT reaches this structure both by itself and after a learned potential has taken the relaxation's first steps. No distortion of lower symmetry was looked for, except any that an order of spins or orbitals brings, so the crystal may be unstable against one.", "No lower state came from starting with parallel or opposed spins."], "on_the_method": {"known_error": "On compounds with a large volume per atom in our tests, it missed measured formation enthalpies by 0.06 eV per atom and volumes by 1.7% on average. Its competing phases and elements may have used any of our builds. Put on one zero, their energies agreed within 0.13 meV per atom in nine of ten, but about one magnetic run in fifty ended in another state."}}, "run_times": {"relaxation_and_ground_state": ["The learned potential PET-MAD, first guess at the structure, which DFT may not use (4 atoms): 10 s on 4 vCPUs (Intel Xeon).", "r²SCAN+rVV10 single point, 16 runs: from 6 s (4 atoms, 288 k-points, light settings) to 17 s (8 atoms, 144 k-points, spin-polarised, light settings) on 4 vCPUs (AMD EPYC), summing to 3.0 min.", "r²SCAN+rVV10 relaxation, 8 runs (4 atoms): from 9 s (360 k-points, 2 steps) to 30 s (360 k-points, 12 steps) on 4 vCPUs (AMD EPYC), summing to 1.8 min.", "r²SCAN+rVV10 relaxation, 3 runs (4 atoms, 1,936 k-points): from 9 s (3 steps) to 21 s (8 steps) on 16 vCPUs (AMD EPYC), summing to 41 s.", "r²SCAN+rVV10 single point with band energies (4 atoms, 392 k-points, bands at 193 k-points): 11 s on 4 vCPUs (AMD EPYC).", "r²SCAN+rVV10 single point with density of states (4 atoms, 1,372 k-points): 18 s on 4 vCPUs (AMD EPYC).", "r²SCAN+rVV10+SOC single point with density of states (4 atoms, 1,372 k-points): 20 s on 16 vCPUs (AMD EPYC).", "Together these used 38 vCPU-minutes."]}}